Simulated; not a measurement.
{"formula": "NiPdSi2", "space_group": "Pmc2_1", "property": "relaxed structure and formation energy", "method": {"name": "r²SCAN", "program": "dft", "known_error": "On alloys and other crystals with few anions or none in our tests, it missed measured formation enthalpies by 0.05 eV per atom and volumes by 1.5% on average. Its competing phases and elements may have used one too. Put on one zero, their energies agreed within 0.13 meV per atom in nine of ten, but about one magnetic run in fifty ended in another state."}, "notes": ["A learned potential took the relaxation's first steps, and DFT finished it. No distortion of lower symmetry was looked for, except any that an order of spins or orbitals brings, so the crystal may be unstable against one.", "The hull is built from a list of measured and predicted phases of these elements, in the same method. Most of those were relaxed by a learned potential and then loosely by DFT, which in a few left the potential's cell as it was.", "In our tests the cohesive energies of 22 transition metals missed by 0.4 eV per atom on average, and a compound carries its elements' errors in proportion.", "The states at the Fermi level are averaged over about 0.1 eV.", "A label such as Si1 counts that element's sites, in the structure's order.", "Our list of phases has no other structure of this formula, so none was compared.", "The relaxed crystal is itself among the listed phases, one from the Materials Project."], "values": {"formation_energy_eV_per_atom": -0.479, "energy_above_hull_meV_per_atom": 29, "cohesive_energy_eV_per_atom": 5.0, "band_gap_eV": 0.0, "states_at_fermi_level_per_eV_per_atom": 0.25, "unenhanced_sommerfeld_coefficient_mJ_per_K2_per_mol_of_atoms": 0.59, "density_g_per_cm3": 6.9, "volume_Å3_per_atom": 13.32, "magnetic_order": "none", "dimensions_of_bonding": 3, "is_polar": true, "nearest_neighbours_Å": {"Ni–Si": 2.3, "Pd–Si": 2.4}, "neighbours": {"Ni": "6 Si (3 at 2.30, 1 at 2.31 and 2 at 2.45 Å), 2 Ni at 2.76 Å and 2 Pd at 2.80 Å", "Pd": "6 Si at 2.40 to 2.62 Å, 2 Ni at 2.80 Å and 2 Pd at 2.80 Å", "Si1": "2 Ni at 2.30 and 2.31 Å, 4 Pd (2 at 2.47 and 2 at 2.54 Å) and 2 Si at 2.70 Å", "Si2": "4 Ni (2 at 2.30 and 2 at 2.45 Å), 2 Pd at 2.40 and 2.62 Å and 2 Si at 2.70 Å"}, "lowest_mixture_of_other_formulas": [{"formula": "NiSi2", "space_group": "Fm-3m", "share_of_atoms": 0.5, "formation_energy_eV_per_atom": -0.351, "structure_is_from": "the Materials Project"}, {"formula": "Pd2Si", "space_group": "P-62m", "share_of_atoms": 0.25, "formation_energy_eV_per_atom": -0.683, "structure_is_from": "the Materials Project"}, {"formula": "NiPdSi", "space_group": "P4/nmm", "share_of_atoms": 0.25, "formation_energy_eV_per_atom": -0.648, "structure_is_by_analogy": true}], "energy_above_that_mixture_meV_per_atom": 29}, "structure": {"cell": {"a": 3.366, "b": 5.888, "c": 5.375}, "sites": [["Ni", "2a", 0, 0.0548, 0], ["Pd", "2b", 0.5, 0.4339, 0.0076], ["Si", "2a", 0, 0.3046, 0.3309], ["Si", "2b", 0.5, 0.1519, 0.6854]], "relaxed_in": "r²SCAN", "before_relaxation": {"source": "a calculated one from the Materials Project", "space_group": "Pmc2_1", "cell": {"a": 3.373, "b": 5.879, "c": 5.38}, "sites": [["Ni", "2a", 0, 0.0549, 0], ["Pd", "2b", 0.5, 0.4339, 0.0082], ["Si", "2a", 0, 0.305, 0.3308], ["Si", "2b", 0.5, 0.1509, 0.686]]}}, "notes_on_the_results": {"notes": ["The formation energy is relative to ferromagnetic fcc Ni, fcc Pd (ferromagnetic in r²SCAN, unlike the real metal; the moments lower it by about 10 meV per atom) and diamond Si.", "No lower state came from starting with parallel spins."]}, "run_times": {"relaxation_and_ground_state": ["r²SCAN single point, 5 runs (8 atoms): from 10 s (320 k-points, light settings) to 24 s (840 k-points) on 4 vCPUs (AMD EPYC), summing to 82 s.", "r²SCAN relaxation (8 atoms, 360 k-points, 6 steps): 9 s on 16 vCPUs (AMD EPYC).", "r²SCAN single point with band energies (8 atoms, 400 k-points, bands at 345 k-points): 11 s on 16 vCPUs (AMD EPYC).", "Together these used 11 vCPU-minutes."]}}